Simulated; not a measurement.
{"formula": "Ba2InGaO5", "space_group": "Imma", "property": "point defect", "of": {"defect": "K on Ba's site"}, "method": {"name": "DD-RSH-CAM supercell at one k-point, with the atoms held where r²SCAN left them after a search in PBEsol, and corrected for its size", "program": "VASP 6.6.1, with our DFT code for the band gap and the permittivities, and pydefect 0.10.1 for the correction", "known_error": "Four deep acceptors' levels were 0.4 to 1.2 eV deeper than measured."}, "notes": ["Charges from +3 to −1 were calculated, in a supercell of 90 atoms whose images lie 12.2 Å apart. There, at one mean-value k-point, away from Γ, VASP relaxed 17 defect structures with PBEsol, and then, with r²SCAN, the best at each charge that the defect held. A relaxation stops, often at its first step in the second functional, once it is predicted to gain under 4 meV more in the first or 8 meV in the second, and that gain is counted. One that runs out of steps may have up to 50 meV left. The size correction (after Kumagai and Oba) uses a static permittivity of 14.2 to 20.0 by axis.", "VASP then ran DD-RSH-CAM on four of the defect's structures and on the perfect cell, with the atoms held. Those are the states that were stable in r²SCAN or might become so, and the hybrid hasn't tested any other charge. The valence-band top is the perfect cell's highest level, moved by r²SCAN's step from its k-point to the true top, and the gap of 4.1 eV is DD-RSH-CAM's by our DFT code. DD-RSH-CAM's share of exact exchange falls from 100% at short range to 25% at long range, which is the inverse of the crystal's electronic permittivity, and is half way between at 0.3 Å.", "This K has no valence electron left to give once the defect's charge is −1, so at +1 the further holes are on the host's atoms. Only the nearest neighbours are listed, so longer bonds may be left out.", "In our tests on nine oxides of Zn, Cd or main-group metals, DD-RSH-CAM's gap was always wider than the measured one, by 0.7 eV on average. So this gap may be too wide, and levels may lie nearer one edge or both than is given.", "The remaining notes are on the crystal's structure and ground state.", "The gap of an oxide of Zn, Cd, In or tetravalent Sn in r²SCAN is often half the real one."], "caution": "Some of these results are doubtful; see the notes after them.", "structure": {"cell": {"a": 5.939, "b": 15.535, "c": 6.136}, "sites": [["Ba", "8h", 0, 0.1191, 0.5057], ["In", "4a", 0, 0, 0], ["Ga", "4e", 0, 0.25, 0.0651], ["O", "4c", 0.25, 0.25, 0.25], ["O", "8g", 0.25, 0.0113, 0.25], ["O", "8h", 0, 0.1459, 0.9296]], "relaxed_in": "r²SCAN", "starting_structure": "a calculated one from the Materials Project"}, "values": {"host_band_gap_eV": 4.13, "stable_charges": [1, 0, -1], "further_charges_may_be_stable": true, "transition_levels": [{"charges": "+1/0", "above_valence_band_eV": 0.5, "below_conduction_band_eV": 3.62}, {"charges": "0/-1", "above_valence_band_eV": 0.83, "below_conduction_band_eV": 3.3}]}, "ground_state": {"method": "r²SCAN", "program": "our DFT code", "energy_above_hull_meV_per_atom": 0, "magnetic_order": "none"}, "notes_on_the_results": {"notes": ["As the Fermi level rises through the gap, the defect's charge goes from +1 to 0, then −1. (+1/0) lies 0.50 eV above the valence-band top and 3.62 eV below the conduction-band bottom. (0/−1) lies 0.83 eV above the valence-band top and 3.30 eV below the conduction-band bottom.", "Counting from the valence-band top, the study from r²SCAN's energies, in HSE06's gap of 2.9 eV, has (0/−1) at 0.32 eV. That puts (0/−1) 2.59 eV below HSE06's conduction-band bottom. That study's energy at a charge of 0 isn't plain r²SCAN's, whose self-interaction tends to spread a carrier. The trapped hole's energy is taken from its orbital, as calculated in the same structure without that carrier.", "At a charge of −1, it has 9 O at 2.67 to 3.13 Å, where Ba had 9 O at 2.63 to 3.02 Å. At a charge of 0, with one unpaired electron and 74% of the atoms' spin on one O, it has 9 O at 2.64 to 3.13 Å, where Ba had 9 O at 2.63 to 3.02 Å. At a charge of +1, it has 8 O at 2.59 to 3.11 Å and 1 Ga at 3.13 Å, where Ba had 9 O at 2.63 to 3.02 Å (of which 1 O is now 3.23 Å away), and one O atom has moved 2.3 Å off its site, and two O have formed a bond of 1.50 Å.", "At a charge of +1, DD-RSH-CAM leaves a force of 1.6 eV/Å, net of any in the perfect cell, on an atom, so that state might gain up to some tenths of an eV by relaxing. With self-interaction taken out, the study in r²SCAN traps a hole 0.32 eV from the valence-band top, at a charge of 0. Methods can differ by half an eV or more on such a carrier, even on one structure.", "No starting structure put a second hole into the first one's distortion, so a state with two may lie lower than any here, which would deepen its level or add one.", "The remaining notes are on the crystal's structure and ground state.", "The crystal's relaxation began in space group Ima2 with 18 atoms in the primitive cell, and ended within 0.03 Å of the higher symmetry of space group Imma."]}, "run_times": {"this_property": ["Our DFT code, r²SCAN DFPT permittivity and Born charges with their ground state (18 atoms, 64 k-points, further k-points of its own for the field's response): 46 s on 16 vCPUs (Intel Xeon).", "Our DFT code, RPA@r²SCAN dielectric matrix at one q-point with its ground state (18 atoms, 4 k-points, 1,181 empty bands, 150 eV screening cutoff): 39 s on 16 vCPUs (AMD EPYC).", "Our DFT code, DD-RSH-CAM single point (18 atoms, 32 k-points): 95 s on 16 vCPUs (AMD EPYC).", "Our DFT code, r²SCAN single point, 2 runs (18 atoms): 20 s (32 k-points) and 43 s (144 k-points) on 4 vCPUs (AMD EPYC).", "Our DFT code, HSE06 single point (18 atoms, 32 k-points): 62 s on 16 vCPUs (AMD EPYC).", "Our DFT code, r²SCAN single point with band energies (18 atoms, 64 k-points, bands at 4 k-points): 27 s on 4 vCPUs (AMD EPYC).", "Our DFT code, r²SCAN DFPT Γ-point phonons, permittivity and Born charges with their ground state (18 atoms, 64 k-points, further k-points of its own for the field's response): 2.1 min on 16 vCPUs (Intel Xeon).", "pydefect, finite-size charge corrections, 29 runs: 2 to 4 s each on 4 vCPUs, summing to 85 s.", "Its runs, timed or not, include those on the perfect crystal, and the semilocal search for the defect's structures."]}}